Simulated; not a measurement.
{"film": "amorphous In–Ga–Zn oxide (In:Ga:Zn = 3:2:1)", "defect": "one H in an oxygen vacancy", "method": "Plane-wave PAW DFT in VASP 6.6.1, with the potentials In_d, Ga_d_GW, Zn, O and H, at 450 eV, in a periodic amorphous cell of about 72 metal atoms, made self-consistent at the one k-point (¼, ¼, ¼). Each run begins with a rough one in PBEsol, which in a charged cell gives a BRMIX warning, as it starts from neutral atoms. Every run is a single point at a structure that r²SCAN relaxed in our DFT code, in a cell that a learned potential had quenched. A defect's structure is a minimum from a search about one site. It needn't be the lowest there, nor its charge the stable one. The cell has one defect for about 100 O, and a uniform background cancels any charge. Its O are matched to the perfect film's by the least movement, which also names any vacant site, and a distance from the defect is from the nearest of that site and its H. r²SCAN and LAK are meta-GGAs, and HSE06 is a screened hybrid. A quadrupole coupling, as NMR sees it, is C_Q = eQV_zz/h, where V_zz is the largest principal value in size of the electric field gradient at the nucleus, with the atoms at rest and no spin. η is that tensor's asymmetry, from 0 to 1, and near 1 the sign of C_Q means little. Q is 2.85783 for ²H, −25.58 for ¹⁷O, 772 for ¹¹⁵In, 107 for ⁷¹Ga and 122 for ⁶⁷Zn, in mb (Pyykkö, Mol. Phys. 116, 1328, 2018), the last good to 8%. The cores are frozen, so their polarisation is left out. The atoms described are any H, any hydroxyl's O, the nearest metal to any H on metal and, where electrons are trapped, the nearby metal or pair of metals whose spheres gain most s electrons in r²SCAN. Beside an H, those must also match the metals that hold the electrons in our DFT code. If that leaves no O or no metal, the most changed one is added, which is that within 4 Å whose 1s level the defect moves most, up or down. In, Ga and Zn count as bonded to O within 2.65, 2.35 and 2.5 Å, and to H within 2.45, 2.2 and 2.25, and H to O within 1.3.", "film's_making": "The film is modelled by 8 cubic, periodic and stoichiometric cells of 174 atoms, with no surface and no hydrogen of their own. A learned potential cooled each from a melt, at 10 K/ps from 1,900 to 700 K, at no pressure. r²SCAN relaxed the cells to zero pressure, though a cube keeps a shear stress of about 1 GPa, and aged them: it put a vacancy (neutral, and +2) or a proton at each O, or a hydride beside each metal atom, relaxed, undid that and relaxed again, and kept any form that was over 0.04 eV lower with no O–O or metal–metal bond. A wider search can still find lower ones. A sputtered or ALD film isn't made so, and its structure may differ.", "known_errors": "Against PySCF's r²SCAN with all electrons in 11 small molecules, the gradients at In, Ga and Zn were on average 10 to 12% too small with the usual potentials, and 2 to 4% with semicore ones, which free the next s and p shells. With either they were about 4% too small at O, and 3% too large at H. In four cells of amorphous InGaZnO₄, semicore potentials raised In's by 10%, Ga's by 9% and Zn's by 4%. No value here is corrected for that. In five defects' cells with the usual potentials, a cutoff of 600 eV or four k-points moved an element's in r²SCAN by under 1% on average. No larger cell was tried, and no second code has repeated a film.", "lab_check": "Against seven measured couplings of Zn, Ga and O in crystalline oxides and hydroxides, r²SCAN's median miss was 20%, which misses our bar of 15%, LAK's 20% and HSE06's 18%. r²SCAN's were 20 to 26% too small at three Ga, 43% at the one Zn, and up to 17% too large at three O. With semicore potentials, which we tried afterwards, its median miss was 18%. We found none at In or H, or in a film.", "series": "Quadrupole couplings: single H atoms in oxygen vacancies in amorphous In–Ga–Zn oxide (In:Ga:Zn = 3:2:1)", "cell": {"name": "cell 1, site 154, from a later search", "atoms_with_no_defect": "In36 Ga24 Zn12 O102", "side_Å": 13.07, "film's_density_g/cm³": 6.15}, "charge": "−1", "hydrogen_is": "H on metal", "metals_about_the_vacant_site_in_the_perfect_film": "In3Ga", "atoms_within_4_Å_of_the_defect_or_described_below,_by_their_numbers_in_this_cell,_xyz_in_Å": "the vacant site: 0.05 -1.25 -1.58; H 173: 0.00 0.00 0.00; Ga 50: -0.63 0.37 -1.42; In 8: 1.74 -1.57 -1.13; O 142: -1.13 -0.40 -3.04; In 30: -0.75 -3.11 -0.69; Zn 61: 0.93 -0.25 2.02; In 31: -0.28 -2.10 -3.82; O 163: -2.10 1.28 -0.60; O 101: 2.16 -1.07 0.81; O 130: 0.14 1.96 -1.93; O 120: -0.96 -0.94 2.42; In 2: -2.56 -0.21 1.02; O 83: -2.39 -1.80 -0.38; O 166: -1.01 -3.68 -2.74; O 76: 1.31 -3.75 -0.70; O 78: 2.68 -0.09 -2.52; O 157: 0.52 1.39 3.01; O 131: 1.70 -2.33 -4.31; In 9: -0.98 3.17 -0.59; O 135: 0.87 3.31 0.68; Ga 55: 3.25 -1.54 -3.53; O 132: 3.58 -2.59 -1.95; O 140: -0.14 -3.49 1.66; O 108: 3.24 2.01 -0.93; O 102: -2.63 1.38 2.58", "about_this_form": ["A wider search in r²SCAN has since found a lower form at this site and charge.", "In r²SCAN this form's highest filled level lies over the conduction edge or within 0.3 eV of it, so in a larger cell the band may take its electrons.", "Its H is bonded as at charge +1, and metals nearby trap the two further electrons. Except in Ga-rich films with no In, such forms nearly always lie over their site's form at +1 in HSE06, even with the Fermi level at the conduction edge."], "nuclei": [{"nucleus": "²H of atom 173", "is": "an H on metal", "neighbours_(and_how_many_O_each_metal_has)": "Ga at 1.60 Å (3 O), Zn at 2.24 Å (4 O); nearest O at 2.53 and 2.54 Å", "C_Q_MHz": {"r²SCAN": 0.068, "LAK": 0.071, "HSE06": 0.07}, "η": {"r²SCAN": 0.1, "LAK": 0.1, "HSE06": 0.1}}, {"nucleus": "¹⁷O of atom 163", "is": "the most changed O within 4 Å", "neighbours_(and_how_many_O_each_metal_has)": "Ga at 1.91 Å (3 O), In at 2.20 Å (6 O), In at 2.25 Å (6 O), In at 2.27 Å (6 O)", "from_the_defect_Å": 2.53, "in_the_perfect_film": "Ga at 1.88 Å (4 O), In at 2.22 Å (6 O), In at 2.23 Å (6 O), In at 2.35 Å (6 O)", "moved_from_there_Å": 0.21, "in_the_perfect_film_in_r²SCAN": {"C_Q_MHz": 1.68, "η": 0.78}, "C_Q_MHz": {"r²SCAN": 1.64, "LAK": 1.49, "HSE06": 1.77}, "η": {"r²SCAN": 0.86, "LAK": 0.96, "HSE06": 0.77}}, {"nucleus": "⁷¹Ga of atom 50", "is": "the nearest metal to an H on metal", "neighbours": "O at 1.83, 1.86 and 1.91 Å; H at 1.60 Å; nearest metal In at 2.94 Å", "from_the_defect_Å": 1.6, "in_the_perfect_film": "O at 1.82, 1.85, 1.87 and 1.88 Å; nearest metal In at 3.04 Å", "moved_from_there_Å": 0.56, "in_the_perfect_film_in_r²SCAN": {"C_Q_MHz": -19.0, "η": 0.23}, "C_Q_MHz": {"r²SCAN": -19.8, "LAK": -19.8, "HSE06": -20.5}, "η": {"r²SCAN": 0.7, "LAK": 0.71, "HSE06": 0.72}}, {"nucleus": "¹¹⁵In of atom 8", "is": "a metal with a share of the trapped electrons", "neighbours": "O at 2.05, 2.23, 2.25 and 2.27 Å; nearest metal Ga at 2.84 Å", "from_the_defect_Å": 1.78, "in_the_perfect_film": "O at 2.00, 2.09, 2.15, 2.17 and 2.20 Å; nearest metal Ga at 2.82 Å", "moved_from_there_Å": 0.34, "s_electrons_gained_in_r²SCAN": 0.13, "in_the_perfect_film_in_r²SCAN": {"C_Q_MHz": -150, "η": 0.36}, "C_Q_MHz": {"r²SCAN": -166, "LAK": -180, "HSE06": -183}, "η": {"r²SCAN": 0.97, "LAK": 0.88, "HSE06": 0.91}}, {"nucleus": "¹¹⁵In of atom 30", "is": "a metal with a share of the trapped electrons", "neighbours": "O at 2.11, 2.13, 2.14, 2.16 and 2.46 Å; nearest metal In at 2.96 Å", "from_the_defect_Å": 2.21, "in_the_perfect_film": "O at 2.11, 2.12, 2.14, 2.16, 2.20 and 2.39 Å; nearest metal Ga at 3.04 Å", "moved_from_there_Å": 0.04, "s_electrons_gained_in_r²SCAN": 0.06, "in_the_perfect_film_in_r²SCAN": {"C_Q_MHz": 166, "η": 0.46}, "C_Q_MHz": {"r²SCAN": 147, "LAK": 150, "HSE06": 159}, "η": {"r²SCAN": 0.77, "LAK": 0.7, "HSE06": 0.74}}], "other_atoms_within_4_Å": {"columns": "the atom (and its neighbours), its distance from the defect in Å, C_Q in MHz in the perfect film in r²SCAN, the same here in r²SCAN, LAK and HSE06, and η here in r²SCAN", "rows": ["O 142 (In2Ga) 2.06 5.25 6.36 5.85 6.62 0.29", "Zn 61 (4 O and 1 H, was 5 O) 2.24 -24.6 -24.7 -25.0 -25.8 0.60", "In 31 (4 O, was 5 O) 2.41 189 186 182 189 0.61", "O 101 (InGaZn) 2.54 5.44 5.30 4.90 5.50 0.27", "O 130 (In2Ga) 2.75 5.09 4.97 4.56 5.25 0.23", "O 120 (In2GaZn) 2.77 -2.63 -2.46 -2.38 -2.55 0.27", "In 2 (6 O) 2.77 141 154 153 162 0.75", "O 83 (In3) 2.78 5.33 5.53 5.12 5.76 0.28", "O 166 (In2Ga) 2.89 4.85 5.08 4.66 5.31 0.17", "O 76 (In3Zn) 2.94 3.04 3.93 3.55 4.05 0.28", "O 78 (In3Ga) 3.02 3.21 3.18 2.92 3.21 0.39", "O 157 (InGaZn) 3.36 3.60 3.74 3.47 3.96 0.67", "O 131 (In2Ga) 3.37 6.03 6.01 5.55 6.31 0.31", "In 9 (6 O) 3.37 145 -135 -134 -143 0.91", "O 135 (In2Ga2) 3.49 3.11 3.27 3.08 3.44 0.78", "Ga 55 (4 O) 3.76 -22.6 -22.4 -22.4 -23.1 0.40", "O 132 (In2GaZn) 3.79 -2.56 -2.71 -2.67 -2.83 0.76", "O 140 (In2Ga2) 3.87 2.48 2.55 2.43 2.66 0.75", "O 108 (In3) 3.93 5.18 5.22 4.75 5.53 0.48", "O 102 (In3Zn) 3.93 3.19 3.15 3.08 3.18 0.24"]}, "run_times": ["r²SCAN ground state, with core levels and field gradients, in VASP, 2 runs (174 atoms): 734 to 773 s each on 16 vCPUs (AMD EPYC, Intel Xeon).", "LAK ground state, with core levels and field gradients, in VASP (174 atoms): 645 s on 16 vCPUs (Intel Xeon).", "HSE06 ground state, with core levels and field gradients, in VASP (174 atoms): 2,412 s on 16 vCPUs (Intel Xeon)."]}